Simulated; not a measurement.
{"formula": "AgCuF3", "space_group": "C2/c", "property": "electronic permittivity and Born charges", "method": {"name": "HSE06 perturbation theory, with the ions held, on the structure from r²SCAN, in its magnetic order", "program": "dft", "known_error": "In our tests of HSE06 on 15 magnetic insulators, beside four in which it gave no value or didn't finish, the electronic permittivity was typically 6% from the measured one, and no crystal's mean error was much over 10%, except in two compounds of Eu, whose values were 20 and 51% too high."}, "notes": ["The indices and the reflectance, at normal incidence, hold well below the gap and above the vibrations, and the polarisability is by Clausius and Mossotti's relation. A single permittivity is a mean over directions, and the single index and the reflectance follow from the mean electronic permittivity. The principal indices are listed lowest first, and the birefringence is their spread.", "Tensors have x along a and y in the plane of a and b, and a Born tensor is that of the atom at its site's listed position, with a row for each direction of the field. An element's sites are numbered in the structure's order.", "The structure's stability wasn't tested in HSE06.", "The remaining notes are on the crystal's structure and ground state.", "r²SCAN can choose the wrong magnetic order, or give one to a crystal that really has none."], "caution": "Some of these results are doubtful; see the notes after them.", "structure": {"cell": {"a": 9.457, "b": 5.813, "c": 5.581, "beta": 125.6}, "sites": [["Ag", "4e", 0, 0.2423, 0.25], ["Cu", "4c", 0.25, 0.25, 0], ["F", "4e", 0, 0.8016, 0.25], ["F", "8f", 0.2303, 0.4208, 0.694]], "relaxed_in": "r²SCAN", "starting_structure": "a calculated one from the Materials Project"}, "values": {"electronic_permittivity": 2.79, "refractive_index": 1.67, "principal_refractive_indices": [1.638, 1.674, 1.696], "birefringence": 0.058, "reflectance_below_the_gap": 0.063, "electronic_polarisability_Å3_per_formula_unit": 5.56, "electronic_permittivity_tensor": [[2.82, 0, 0.03], [0, 2.68, 0], [0.03, 0, 2.86]], "born_charges_e": [{"site": "Ag", "mean": 1.39, "tensor": [[1.41, 0, 0.09], [0, 1.28, 0], [0.09, 0, 1.48]]}, {"site": "Cu", "mean": 2.23, "tensor": [[2.28, 0.17, 0.02], [0.16, 2.03, -0.1], [0.02, -0.08, 2.37]]}, {"site": "F1", "mean": -1.2, "tensor": [[-1.45, 0, -0.38], [0, -0.95, 0], [-0.38, 0, -1.19]]}, {"site": "F2", "mean": -1.21, "tensor": [[-1.12, -0.15, 0.13], [-0.16, -1.18, 0.2], [0.13, 0.18, -1.33]]}]}, "ground_state": {"method": "r²SCAN", "program": "dft", "energy_above_hull_meV_per_atom": 0, "magnetic_order": "antiferromagnetic", "kind_of_order_is_decided_in_this_method": false}, "notes_on_the_results": {"notes": ["Where the gap without exact exchange is narrow or closed, as it is here, HSE06's electronic permittivity can be far off.", "The remaining notes are on the crystal's structure and ground state.", "The crystal's relaxation began in space group R-3c with 10 atoms in the primitive cell, and didn't keep that symmetry.", "The magnetic order is undecided, since the states that were compared may fill their orbitals differently.", "Against the structure on which the magnetic orders were first compared, the lowest one's relaxation strains the crystal by up to 4.0% and shifts atoms by up to 0.28 Å.", "Without a U, the gap in r²SCAN of a compound with moments on an open d shell can be several times too narrow."]}, "run_times": {"this_property": ["HSE06 single point (20 atoms, 36 k-points, spin-polarised): 55 s on 16 vCPUs (AMD EPYC).", "HSE06 DFPT permittivity and Born charges with their ground state (20 atoms, 36 k-points, further k-points of its own for the field's response, spin-polarised): 16 min on 32 vCPUs (Intel Xeon).", "Together these used 8.7 vCPU-hours."]}}